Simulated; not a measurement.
{"formula": "Na2BiUO6", "space_group": "P2_1/c", "property": "vacancy", "of": {"defect": "Na vacancy", "charge": 0}, "method": {"name": "r²SCAN supercell, relaxed in a fixed cell", "program": "dft", "known_error": "In 25 pure metals the vacancy's energy was 0.3 eV from the measured one on average and up to 1.1 eV off; no alloy or metallic compound was checked, and of magnetic compounds only two oxides, whose O vacancies were 0.3 and 0.9 eV too high."}, "notes": ["The values leave out spin–orbit coupling."], "caution": "The crystal's structure or ground state is in some doubt; see the notes after the results.", "values": {"formation_energy_with_its_atom_put_in_its_element_eV": null, "element_as": null, "change_of_net_moment_muB": null}, "structure": {"cell": {"a": 5.742, "b": 5.894, "c": 10.011, "beta": 124.68}, "sites": [["Na", "4e", 0.2376, 0.0423, 0.7475], ["Bi", "2a", 0, 0, 0], ["U", "2d", 0.5, 0, 0.5], ["O", "4e", 0.1519, 0.189, 0.4471], ["O", "4e", 0.2549, 0.7112, 0.4422], ["O", "4e", 0.3654, 0.0408, 0.2595]], "relaxed_in": "r²SCAN", "starting_structure": "a calculated one from the Alexandria database"}, "ground_state": {"method": "r²SCAN", "program": "dft", "energy_above_hull_meV_per_atom": 60, "magnetic_order": "none"}, "notes_on_the_results": {"notes": ["Its energy isn't settled. The crystal itself has a lower form, into which the defect lets it relax. With the atom put back, the supercell of 80 atoms relaxes to 21 meV per atom under the crystal, or 1.66 eV in all. There O has moved furthest, by 0.16 Å, and to within 0.1 Å the space group is P-1. In a supercell of 80 atoms that repeats every 11.5 Å, the calculation gave 3.68 eV for the vacancy, against bcc Na (space group Im-3m). The vacancy is set against the supercell relaxed without it, which lies 1.66 eV under the undistorted crystal. The cell's net moment changed by 0.87 μB. A lone vacancy's energy in this crystal may be very different, so nothing here counts as a value. A learned potential (PET-OMat) finds the crystal itself ready to distort, as DFT does, so DFT started from the undistorted crystal. Other minima weren't looked for, and one may be lower.", "The remaining notes are on the crystal's structure and ground state.", "By the formula's charges, its Bi has a partly filled s shell, so in the real crystal those ions may split into two valences and open a gap. In our tests BaBiO₃, SrBiO₃ and BiO₂ were metals with one Bi site, but had gaps in lower forms with two."]}, "run_times": {"this_property": ["The learned potential PET-OMat, relaxations of a supercell with a vacancy (79 atoms, 1 defect position): 60 s on 16 vCPUs (Intel Xeon).", "r²SCAN relaxation in a fixed cell, 3 runs (16 k-points): from 1.7 min (80 atoms, 11 steps) to 2.2 min (79 atoms, 13 steps) on 16 vCPUs (AMD EPYC), summing to 5.8 min.", "r²SCAN single point, 5 runs: from 21 s (20 atoms, 500 k-points) to 10 min (80 atoms, 5×5×5 k-mesh) on 16 vCPUs, summing to 24 min.", "r²SCAN single point (20 atoms, 64 k-points): 18 s on 4 vCPUs (AMD EPYC).", "Together these used 8.4 vCPU-hours.", "Its runs, timed or not, include those on the perfect crystal, but not any shared ones behind its element's energy."]}}